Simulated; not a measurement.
{"formula": "CaGa2O(BO3)2", "space_group": "R32", "property": "band gap", "method": {"name": "HSE06, without phonons or spin–orbit coupling, but for the values that name the coupling", "program": "dft"}, "notes": ["Coordinates of k are in the reciprocal axes of the conventional cell."], "values": {"band_gap_eV": 5.76, "gap_type": "indirect", "valence_top_at": "zone-boundary point k = (0.5, 0, 0.5)", "conduction_bottom_at": "Γ", "least_direct_gap_eV": 5.8, "least_direct_gap_at": "Γ", "band_gap_with_spin_orbit_eV": 5.76}, "structure": {"cell": {"a": 4.85, "c": 24.282}, "sites": [["Ca", "3a", 0, 0, 0], ["Ga", "6c", 0, 0, 0.4282], ["B", "6c", 0, 0, 0.2688], ["O", "3b", 0, 0, 0.5], ["O", "18f", 0.0198, 0.2923, 0.2708]], "relaxed_in": "r²SCAN", "starting_structure": "a calculated one, made by putting other elements into a structure from the Materials Project or the Crystallography Open Database and relaxing it with the learned potential PET-OMat"}, "ground_state": {"method": "r²SCAN", "program": "dft", "energy_above_hull_meV_per_atom": 47, "band_gap_eV": 4.57, "magnetic_order": "none"}, "notes_on_the_results": {"notes": ["Spin–orbit coupling doesn't change the gap in r²SCAN on this structure, and so is taken not to change HSE06's."], "on_the_method": {"known_error": "In our tests on crystals other than halides to which it gave 4 to 6 eV, HSE06 missed 14 measured band gaps by 0.4 eV on average, nearly always too narrow, and 28 edges of absorption by as much, either way."}}, "run_times": {"this_property": ["HSE06 single point (12 atoms, 32 k-points): 9 s on 16 vCPUs (AMD EPYC).", "r²SCAN+SOC single point with band energies (12 atoms, 64 k-points, with a search for the band edges over many further k-points): 16 s on 16 vCPUs (AMD EPYC).", "Together these used 6.7 vCPU-minutes.", "Of these, the runs added for a study of the band edges with spin–orbit coupling (methods run: r²SCAN+SOC) used 4.3 vCPU-minutes.", "A calculation may also rest on runs that weren't added for it."]}}